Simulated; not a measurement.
{"formula": "TaMn2", "space_group": "Fd-3m", "property": "Bader charges", "method": {"name": "r²SCAN, with Bader's analysis of the density", "program": "our DFT code", "known_error": "In our tests on over 100 crystals, our DFT code's and VASP's mean charges of an element differed by 0.01 e in the median, and by about 0.3 e at most, in perchlorates, where our DFT code's match a calculation with all the electrons."}, "notes": ["A Bader charge is not an oxidation state: in a salt it's usually smaller, and in an alloy it also counts how the atoms share the space.", "Our own script averages the atoms' charges, and gives any maximum of the density on a bond between two like atoms of a non-metal or metalloid to those atoms.", "Electrons between the atoms, as in an electride, count as an atom's unless the density has a maximum there.", "The values leave out spin–orbit coupling.", "The remaining notes are on the crystal's structure and ground state.", "r²SCAN can give a metal moments that are too large, or that the real one lacks, and can choose the wrong order."], "caution": "The crystal's structure or ground state is in some doubt; see the notes after the results.", "values": {"mean_charges_e": {"Ta": 0.71, "Mn": -0.36}, "mean_basin_volumes_Å3": {"Ta": 15.7, "Mn": 12.8}}, "structure": {"origin_choice": 2, "cell": {"a": 6.915}, "sites": [["Ta", "8a", 0.125, 0.125, 0.125], ["Mn", "16d", 0.5, 0.5, 0.5]], "relaxed_in": "r²SCAN", "starting_structure": "a calculated one from the Open Quantum Materials Database"}, "ground_state": {"method": "r²SCAN", "program": "our DFT code", "energy_above_hull_meV_per_atom": 42, "magnetic_order": "antiferromagnetic"}, "notes_on_the_results": {"notes": ["The remaining notes are on the crystal's structure and ground state.", "The crystal lies 42 meV per atom above another structure of this formula, one from the Materials Project in space group P6_3/mmc.", "In its magnetic order, a distortion strains the crystal by up to 1.2% and shifts atoms by up to 0.04 Å, which is averaged out in the structure that is given."]}, "run_times": {"this_property": ["Our DFT code, r²SCAN single point with Bader charges (12 atoms, 490 k-points, spin-polarised): 34 s on 16 vCPUs (AMD EPYC)."]}}